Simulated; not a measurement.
{"formula": "Nd4Mg3Co2", "space_group": "P2/m", "property": "altermagnetism and spin splitting", "method": {"name": "r²SCAN", "program": "our DFT code", "known_error": "Its classing of a given order agreed with a second analysis for all 137 antiferromagnets in our tests, so it is as sure as the calculated order and structure."}, "notes": ["The class leaves out the moments of the 4f electrons that are held in the core, and so holds only while those have no order of their own.", "The remaining notes are on the crystal's structure and ground state.", "Nd is calculated as trivalent, with its 4f electrons held in the core, so their moment and levels are left out. Its PAW file is pslibrary's, regenerated with an added f projector that was set by agreement with VASP.", "r²SCAN puts the magnetic metals Cr, Fe and Co too low in energy beside many of their compounds, so one that has been made can seem unstable, most of all where that element is among its competing phases.", "r²SCAN can give a metal moments that are too large, or that the real one lacks, and can choose the wrong order."], "caution": "The crystal's structure or ground state is in some doubt; see the notes after the results.", "values": {"is_altermagnet_without_4f_moments": false, "largest_spin_moment_within_a_sphere_without_4f_moments_μB": 1.35}, "structure": {"cell": {"a": 7.776, "b": 3.749, "c": 8.506, "beta": 109.25}, "sites": [["Nd", "2m", 0.0916, 0, 0.7203], ["Nd", "2m", 0.3928, 0, 0.1835], ["Mg", "1b", 0, 0.5, 0], ["Mg", "2n", 0.2981, 0.5, 0.5032], ["Co", "2n", 0.3537, 0.5, 0.9007]], "relaxed_in": "r²SCAN", "starting_structure": "a calculated one from the Materials Project"}, "ground_state": {"method": "r²SCAN", "program": "our DFT code", "energy_above_hull_meV_per_atom": 35, "magnetic_order_without_4f_moments": "antiferromagnetic", "kind_of_order_is_decided_in_this_method": false}, "notes_on_the_results": {"notes": ["In the calculated order, spins are parallel out to 6.26 Å, and opposed in all of the Co–Co pairs at 7.21 Å and in none at 7.30 Å. The real crystal's pattern can be another.", "It isn't an altermagnet, since a translation takes one spin's atoms to the other's, which makes the two spins' bands the same at every k-point. None of the orders that were searched is one.", "The remaining notes are on the crystal's structure and ground state.", "The magnetic order is undecided, since the lowest states are too close to rank with confidence."]}}